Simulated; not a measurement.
{"formula": "BaHfAs2", "space_group": "P6_3/mmc", "property": "band gap", "method": {"name": "HSE06, without phonons or spin–orbit coupling, but for the values that name the coupling", "program": "dft", "known_error": "In our tests HSE06 closed several narrow gaps, of up to 0.3 eV, and an optical one of 0.75 eV. A zero can also be false where the real crystal has a lower symmetry."}, "structure": {"cell": {"a": 4.041, "c": 14.724}, "sites": [["Ba", "2c", "1/3", "2/3", 0.25], ["Hf", "2a", 0, 0, 0], ["As", "4f", "1/3", "2/3", 0.5991]], "relaxed_in": "r²SCAN+rVV10", "starting_structure": "a calculated one, made by putting other elements into a structure from the Materials Project or the Crystallography Open Database and relaxing it with the learned potential PET-OMat"}, "values": {"band_gap_eV": 0.0, "band_gap_with_spin_orbit_eV": 0.0}, "ground_state": {"method": "r²SCAN+rVV10", "program": "dft", "energy_above_hull_meV_per_atom": 0, "band_gap_eV": 0.0, "band_gap_with_spin_orbit_eV": 0.0, "magnetic_order": "none"}, "notes_on_the_results": {"notes": ["The valence and conduction bands overlap, by at least 0.51 eV.", "When HSE06 is made self-consistent with spin–orbit coupling, any gap is still under 0.05 eV."]}, "run_times": {"this_property": ["HSE06 single point with band energies (8 atoms, 98 k-points, bands at 2 k-points): 26 s on 16 vCPUs (Intel Xeon).", "HSE06+SOC single point with band energies (8 atoms, 98 k-points, bands at 1 k-point): 53 s on 32 vCPUs (AMD EPYC).", "Together these used 35 vCPU-minutes."]}}